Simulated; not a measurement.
{"formula": "RuRhCuSi", "space_group": "F-43m", "property": "optical response and colour of a metal", "method": {"name": "r²SCAN", "program": "dft", "known_error": "In our tests on 21 metals, its reflectance near 633 nm missed the measured one by 4 percentage points in the median, but by 19 to 28 in copper, TiN and AuAl₂, and in an earlier test by 38 in VN."}, "notes": ["The spectrum is that of independent particles, without local fields or spin–orbit coupling. The free electrons' damping isn't calculated, but taken as 0.1 eV. The transitions between bands are smeared by 0.1 eV, and their lifetimes, which would smooth peaks and dips, are left out.", "A reflectance is a flat surface's at normal incidence, and the colour is that of its mirror reflection in daylight. They and ε are means over polarisations. The film is free-standing and has that mean ε, and the sunlight is AM1.5G. The sphere is far smaller than the wavelength, and a value for a range is a mean over photon energy. The dip is the lowest clear local minimum from 390 to 750 nm, and its place is only rough.", "r²SCAN puts the filled d bands of Cu too high, so any transitions from them begin too low, in a true metal by some tenths of an eV.", "The lowest plasmon is taken as the first energy at which ε₁ rises through zero with an ε₂ under 2, or under 5 if that zero is sharp. The strongest peak of energy loss can lie far higher. Over 8 eV ε₁ often grazes zero, so the plasmon can be many eV wide, and another zero could have counted. Its energy hasn't been tested against measurement."], "structure": {"cell": {"a": 5.838}, "sites": [["Ru", "4a", 0, 0, 0], ["Rh", "4b", 0.5, 0.5, 0.5], ["Cu", "4c", 0.25, 0.25, 0.25], ["Si", "4d", 0.75, 0.75, 0.75]], "relaxed_in": "r²SCAN", "starting_structure": "a calculated one from the Alexandria database"}, "values": {"unscreened_plasma_energy_of_free_electrons_eV": 5.72, "lowest_plasmon_eV": 20.26, "interband_onset_eV": null, "reflectance_percent": {"450 nm": 45, "550 nm": 49, "633 nm": 51, "650 nm": 52}, "permittivity_at_633_nm": {"ε1": -1.4, "ε2": 15}, "dip_in_reflectance": {"wavelength_nm": 570, "reflectance_percent": 48}, "interband_ε2": {"0.5 eV": 74, "0.75 eV": 31, "1 eV": 32, "1.25 eV": 25, "1.5 eV": 14, "2 eV": 14, "3 eV": 13, "5 eV": 7.7}, "plasmonic_quality_−ε1/ε2_at_633_nm": 0.1, "colour_CIELAB": {"L*": 76, "a*": -2, "b*": 4, "C*": 4}, "sunlight_absorbed_by_an_opaque_piece_percent": 39, "daylight_through_a_10_nm_film_percent": 29, "absorption_of_a_small_sphere_in_water_um2_per_um3": {"400 to 700 nm": 18, "700 to 1350 nm": 6.5}, "mean_interband_ε2_from_800_to_2500_nm": 31}, "ground_state": {"method": "r²SCAN", "program": "dft", "energy_above_hull_meV_per_atom": 77, "magnetic_order": "none"}, "notes_on_the_results": {"notes": ["The mean ε₁ first rises through zero at 2.08 eV, but with an ε₂ of 14 that is too damped to count as a plasmon. The lowest zero that is sharp, or has little loss, is the plasmon at 20.26 eV.", "Up to 8 eV, the mean ε₂ of the transitions between bands has local peaks of 17 at 2.3 eV and 8.3 at 6.9 eV. It is already over 1 at 0.3 eV, the lowest energy that is looked at, so no onset is given. A clear window, in which it stays under 1 just above the plasmon, is looked for only where the plasmon lies under 5 eV.", "Between 0.5 and 5 eV, a small sphere of it in water absorbs with its most prominent peak at 1.68 eV, where its cross-section for each volume is 15 μm² per μm³ and ε is −4.2 + 12i. By 5 eV that cross-section has risen further, to 56. The sphere's plasmon needs ε₁ near −3.5 and a small ε₂."]}, "run_times": {"this_property": ["r²SCAN single point with independent-particle optics (4 atoms, 11×11×11 k-mesh, 56 bands, k·p interpolation between the k-points): 20 s on 4 vCPUs (AMD EPYC)."]}}